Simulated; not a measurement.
{"formula": "MnGa2Cl8", "space_group": "Pc", "property": "Bader charges", "method": {"name": "r²SCAN+U+rVV10 (U = 1.7 eV on Mn), with Bader's analysis of the density", "program": "our DFT code", "known_error": "In our tests on over 100 crystals, our DFT code's and VASP's mean charges of an element differed by 0.01 e in the median, and by about 0.3 e at most, in perchlorates, where our DFT code's match a calculation with all the electrons."}, "notes": ["Sites are numbered by element in the order of the structure's list, and are given only where an element's atoms differ by 0.05 e or more.", "A Bader charge is not an oxidation state: in a salt it's usually smaller, and in an alloy it also counts how the atoms share the space.", "Our own script averages the atoms' charges, and gives any maximum of the density on a bond between two like atoms of a non-metal or metalloid to those atoms.", "The remaining notes are on the crystal's structure and ground state.", "In our tests on five chlorides and bromides, the gap in r²SCAN with a U was up to 1.5 eV too narrow.", "r²SCAN+U+rVV10 can choose the wrong magnetic order, or give one to a crystal that really has none."], "caution": "The crystal's structure or ground state is in some doubt; see the notes after the results.", "values": {"mean_charges_e": {"Mn": 1.46, "Ga": 1.65, "Cl": -0.59}, "charges_of_unlike_sites_e": {"Cl1": -0.61, "Cl2": -0.61, "Cl3": -0.61, "Cl4": -0.55, "Cl5": -0.55, "Cl6": -0.6, "Cl7": -0.61, "Cl8": -0.61}, "mean_basin_volumes_Å3": {"Mn": 11.4, "Ga": 11.0, "Cl": 30.9}}, "structure": {"cell": {"a": 6.975, "b": 6.385, "c": 12.627, "beta": 92.87}, "sites": [["Mn", "2a", 0, 0.2492, 0], ["Ga", "2a", 0.1618, 0.0712, 0.2382], ["Ga", "2a", 0.5633, 0.4327, 0.0415], ["Cl", "2a", 0.0539, 0.3871, 0.1921], ["Cl", "2a", 0.1664, 0.0707, 0.577], ["Cl", "2a", 0.2967, 0.4327, 0.9383], ["Cl", "2a", 0.4299, 0.0724, 0.3241], ["Cl", "2a", 0.5391, 0.4073, 0.6871], ["Cl", "2a", 0.6729, 0.1084, 0.0588], ["Cl", "2a", 0.7957, 0.4332, 0.4475], ["Cl", "2a", 0.9282, 0.0874, 0.8188]], "relaxed_in": "r²SCAN+U+rVV10 (U = 1.7 eV on Mn)", "starting_structure": "a calculated one from the Materials Cloud three-dimensional crystals database, as copied in the data set Massive Atomic Diversity"}, "ground_state": {"method": "r²SCAN+U+rVV10", "program": "our DFT code", "energy_above_hull_meV_per_atom": 0, "magnetic_order": "ferromagnetic", "kind_of_order_is_decided_in_this_method": false}, "notes_on_the_results": {"notes": ["The remaining notes are on the crystal's structure and ground state.", "The magnetic order is undecided, since the lowest states are too close to rank with confidence."]}, "run_times": {"this_property": ["Our DFT code, r²SCAN+U+rVV10 single point with Bader charges (22 atoms, 96 k-points, spin-polarised): 87 s on 16 vCPUs (AMD EPYC)."]}}